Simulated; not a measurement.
{"material": "amorphous Ga₀.₉Sr₀.₁O₁.₄₅ on 4H-SiC", "family": "amorphous insulators on GaN and silicon carbide", "design": {"channel": "4H-SiC", "host": "Ga", "guest": "Sr", "share": 0.1, "nitrogen": 0}, "what": "one periodic stack of amorphous Ga₀.₉Sr₀.₁O₁.₄₅ and 4H-SiC(0001), with two interfaces", "formula": "Ga42Sr5C120H24O80Si120", "method": "Quenched from the melt with the learned potential PET-MAD, and partly relaxed in r²SCAN with the channel's inner planes held. The barriers use this stack's line-up, HSE06 edges for the channel, and dielectric-dependent PBE0 edges for the vibrating glass. The channel is two mirrored halves, whose backs are capped with hydrogen and face each other across a gap.", "check_against_measurements": {"summary": "Barriers for holes were compared with 18 photoemission values from three groups, mostly of simple oxides on GaN. A change of insulator within one group's values was 0.63 eV off, against 1.03 eV for predicting no change, but among the metal oxides alone it was hardly better than predicting no change. Barriers for electrons failed the same check (1.6 eV off, no better than no change), and oxynitrides, the interface's own dipole and the other properties are unchecked.", "properties": {"barrier for holes": {"bar": "missed, with an error in a change of 0.63 eV, where 0.5 was allowed and predicting no change gives 1.03", "least_change_taken_as_resolved": "0.65 eV"}}, "failed": {"barrier for electrons": "an error in a change of 1.63 eV, against a bar of 0.50 and 1.60 for predicting no change"}}, "known_limit": "Against 12 measured cases on GaN and SiC, ten of this method's conduction edges were within about 0.8 eV, as often high as low. MgO's was about 3 eV too low, and that of an oxide of Al and Ti 1.5 eV too high. So a change in the barrier for electrons between insulators was no better than predicting none.", "caveats": ["By our own rule, a cell is partly crystallised if its cations' strongest Bragg peak is over half a perfect crystal's. Glassy ones have 0.15 to 0.4 of it, and some lie between.", "The hybrid's gaps of these glasses can miss those of real films by about 2 eV either way. Silica's is 9.9 eV against a measured 8.9 (Afanas'ev and Stesmans, 2000), and MgO's barriers on GaN are 2.3 eV for holes and 0.1 for electrons, against a measured 1.2 and 2.8 (Supardan and colleagues, 2019)."], "quench_ps": 14.1, "partly_crystallised": false, "strongest_bragg_peak_of_the_cations": 0.197, "barriers_ev": {"electrons": -0.643, "holes": 2.393}, "r2scan_gap_at_one_k_point_ev": 2.259, "largest_force_left_ev_angstrom": 0.052, "structure_from_learned_potential": {"lattice_angstrom": [[9.228, 5.328, 0.0], [-9.228, 5.328, 0.0], [0.0, 0.0, 46.226]], "sites_fractional": [["Si", 0.0017, 0.5021, 0.5921], ["Si", 0.1622, 0.8332, 0.5935], ["Si", 0.0013, 0.0058, 0.5939], ["Si", 0.1667, 0.3345, 0.5928], ["Si", 0.3317, 0.6678, 0.593], ["Si", 0.3306, 0.1659, 0.5913], ["Si", 0.4975, 0.4986, 0.5924], ["Si", 0.6609, 0.8307, 0.5954], ["Si", 0.4948, 0.0023, 0.5935], ["Si", 0.6662, 0.3334, 0.5912], ["Si", 0.8264, 0.6584, 0.5937], ["Si", 0.8304, 0.1681, 0.5947], ["C", 0.1667, 0.669, 0.5795], ["C", 0.329, 0.9986, 0.5788], ["C", 0.1656, 0.1678, 0.5783], ["C", 0.333, 0.502, 0.5792], ["C", 0.4987, 0.8354, 0.5803], ["C", 0.4989, 0.3334, 0.579], ["C", 0.6637, 0.6668, 0.5799], ["C", 0.8293, 0.9993, 0.5818], ["C", 0.6644, 0.1654, 0.5794], ["C", 0.8331, 0.4989, 0.5782], ["C", 0.9944, 0.8322, 0.5808], ["C", 0.9978, 0.332, 0.5796], ["Si", 0.1668, 0.6673, 0.5385], ["Si", 0.3324, 0.9993, 0.5383], ["Si", 0.1661, 0.1666, 0.5381], ["Si", 0.3333, 0.5005, 0.5384], ["Si", 0.5001, 0.8338, 0.539], ["Si", 0.4998, 0.3336, 0.5381], ["Si", 0.6663, 0.6673, 0.5388], ["Si", 0.8322, 0.9997, 0.5394], ["Si", 0.6665, 0.1662, 0.5385], ["Si", 0.8335, 0.5, 0.538], ["Si", 0.9989, 0.8331, 0.5392], ["Si", 0.9991, 0.3325, 0.5387], ["C", 0.1667, 0.5, 0.5249], ["C", 0.3333, 0.8333, 0.5249], ["C", 0.1667, 1.0, 0.5249], ["C", 0.3333, 0.3333, 0.5249], ["C", 0.5, 0.6667, 0.5249], ["C", 0.5, 0.1667, 0.5249], ["C", 0.6667, 0.5, 0.5249], ["C", 0.8333, 0.8333, 0.5249], ["C", 0.6667, 1.0, 0.5249], ["C", 0.8333, 0.3333, 0.5249], ["C", 0.0, 0.6667, 0.5249], ["C", 0.0, 0.1667, 0.5249], ["Si", 0.1667, 0.5, 0.4839], ["Si", 0.3333, 0.8333, 0.4839], ["Si", 0.1667, 1.0, 0.4839], ["Si", 0.3333, 0.3333, 0.4839], ["Si", 0.5, 0.6667, 0.4839], ["Si", 0.5, 0.1667, 0.4839], ["Si", 0.6667, 0.5, 0.4839], ["Si", 0.8333, 0.8333, 0.4839], ["Si", 0.6667, 1.0, 0.4839], ["Si", 0.8333, 0.3333, 0.4839], ["Si", 0.0, 0.6667, 0.4839], ["Si", 0.0, 0.1667, 0.4839], ["C", 0.1667, 0.6667, 0.4703], ["C", 0.3333, 0.0, 0.4703], ["C", 0.1667, 0.1667, 0.4703], ["C", 0.3333, 0.5, 0.4703], ["C", 0.5, 0.8333, 0.4703], ["C", 0.5, 0.3333, 0.4703], ["C", 0.6667, 0.6667, 0.4703], ["C", 0.8333, 0.0, 0.4703], ["C", 0.6667, 0.1667, 0.4703], ["C", 0.8333, 0.5, 0.4703], ["C", 0.0, 0.8333, 0.4703], ["C", 0.0, 0.3333, 0.4703], ["Si", 0.1667, 0.6667, 0.4294], ["Si", 0.3333, 0.0, 0.4294], ["Si", 0.1667, 0.1667, 0.4294], ["Si", 0.3333, 0.5, 0.4294], ["Si", 0.5, 0.8333, 0.4294], ["Si", 0.5, 0.3333, 0.4294], ["Si", 0.6667, 0.6667, 0.4294], ["Si", 0.8333, 0.0, 0.4294], ["Si", 0.6667, 0.1667, 0.4294], ["Si", 0.8333, 0.5, 0.4294], ["Si", 0.0, 0.8333, 0.4294], ["Si", 0.0, 0.3333, 0.4294], ["C", 1.0, 0.5, 0.4159], ["C", 0.1667, 0.8333, 0.4159], ["C", 0.0, 0.0, 0.4159], ["C", 0.1667, 0.3333, 0.4159], ["C", 0.3333, 0.6667, 0.4159], ["C", 0.3333, 0.1667, 0.4159], ["C", 0.5, 0.5, 0.4159], ["C", 0.6667, 0.8333, 0.4159], ["C", 0.5, 1.0, 0.4159], ["C", 0.6667, 0.3333, 0.4159], ["C", 0.8333, 0.6667, 0.4159], ["C", 0.8333, 0.1667, 0.4159], ["Si", 1.0, 0.5, 0.375], ["Si", 0.1667, 0.8333, 0.375], ["Si", 0.0, 0.0, 0.375], ["Si", 0.1667, 0.3333, 0.375], ["Si", 0.3333, 0.6667, 0.375], ["Si", 0.3333, 0.1667, 0.375], ["Si", 0.5, 0.5, 0.375], ["Si", 0.6667, 0.8333, 0.375], ["Si", 0.5, 1.0, 0.375], ["Si", 0.6667, 0.3333, 0.375], ["Si", 0.8333, 0.6667, 0.375], ["Si", 0.8333, 0.1667, 0.375], ["C", 0.1667, 0.6667, 0.3613], ["C", 0.3333, 0.0, 0.3613], ["C", 0.1667, 0.1667, 0.3613], ["C", 0.3333, 0.5, 0.3613], ["C", 0.5, 0.8333, 0.3613], ["C", 0.5, 0.3333, 0.3613], ["C", 0.6667, 0.6667, 0.3613], ["C", 0.8333, 0.0, 0.3613], ["C", 0.6667, 0.1667, 0.3613], ["C", 0.8333, 0.5, 0.3613], ["C", 0.0, 0.8333, 0.3613], ["C", 0.0, 0.3333, 0.3613], ["H", 0.1667, 0.6667, 0.3382], ["H", 0.3333, 0.0, 0.3382], ["H", 0.1667, 0.1667, 0.3382], ["H", 0.3333, 0.5, 0.3382], ["H", 0.5, 0.8333, 0.3382], ["H", 0.5, 0.3333, 0.3382], ["H", 0.6667, 0.6667, 0.3382], ["H", 0.8333, 0.0, 0.3382], ["H", 0.6667, 0.1667, 0.3382], ["H", 0.8333, 0.5, 0.3382], ["H", 0.0, 0.8333, 0.3382], ["H", 0.0, 0.3333, 0.3382], ["Si", 0.9999, 0.5083, 0.0007], ["Si", 0.1662, 0.8375, 0.9996], ["Si", 0.0009, 0.0056, 0.9998], ["Si", 0.1692, 0.3439, 0.9984], ["Si", 0.336, 0.6702, 0.0011], ["Si", 0.3348, 0.1683, 0.0004], ["Si", 0.501, 0.5053, 0.9993], ["Si", 0.6652, 0.8398, 0.0011], ["Si", 0.4972, 0.0006, 0.0021], ["Si", 0.6671, 0.336, 0.9994], ["Si", 0.832, 0.6756, 0.9988], ["Si", 0.8363, 0.178, 0.9977], ["C", 0.1686, 0.6722, 0.0135], ["C", 0.332, 0.0027, 0.0147], ["C", 0.1689, 0.1736, 0.0125], ["C", 0.3353, 0.5034, 0.0138], ["C", 0.4995, 0.8367, 0.0149], ["C", 0.5008, 0.3372, 0.0125], ["C", 0.6652, 0.6715, 0.0136], ["C", 0.8346, 0.0083, 0.0123], ["C", 0.6673, 0.1702, 0.0132], ["C", 0.8302, 0.5051, 0.0129], ["C", 0.9997, 0.8378, 0.0135], ["C", 0.0011, 0.3397, 0.0132], ["Si", 0.167, 0.6677, 0.0544], ["Si", 0.3326, 0.0002, 0.0549], ["Si", 0.1671, 0.168, 0.0539], ["Si", 0.3336, 0.5001, 0.0544], ["Si", 0.4998, 0.8336, 0.0551], ["Si", 0.5003, 0.3341, 0.0541], ["Si", 0.6664, 0.6672, 0.0543], ["Si", 0.8339, 0.002, 0.0539], ["Si", 0.6675, 0.1677, 0.0542], ["Si", 0.8324, 0.5008, 0.054], ["Si", 0.9998, 0.8339, 0.0542], ["Si", 0.0001, 0.334, 0.054], ["C", 0.1667, 0.5, 0.068], ["C", 0.3333, 0.8333, 0.068], ["C", 0.1667, 1.0, 0.068], ["C", 0.3333, 0.3333, 0.068], ["C", 0.5, 0.6667, 0.068], ["C", 0.5, 0.1667, 0.068], ["C", 0.6667, 0.5, 0.068], ["C", 0.8333, 0.8333, 0.068], ["C", 0.6667, 1.0, 0.068], ["C", 0.8333, 0.3333, 0.068], ["C", 0.0, 0.6667, 0.068], ["C", 0.0, 0.1667, 0.068], ["Si", 0.1667, 0.5, 0.1089], ["Si", 0.3333, 0.8333, 0.1089], ["Si", 0.1667, 1.0, 0.1089], ["Si", 0.3333, 0.3333, 0.1089], ["Si", 0.5, 0.6667, 0.1089], ["Si", 0.5, 0.1667, 0.1089], ["Si", 0.6667, 0.5, 0.1089], ["Si", 0.8333, 0.8333, 0.1089], ["Si", 0.6667, 1.0, 0.1089], ["Si", 0.8333, 0.3333, 0.1089], ["Si", 0.0, 0.6667, 0.1089], ["Si", 0.0, 0.1667, 0.1089], ["C", 0.1667, 0.6667, 0.1226], ["C", 0.3333, 0.0, 0.1226], ["C", 0.1667, 0.1667, 0.1226], ["C", 0.3333, 0.5, 0.1226], ["C", 0.5, 0.8333, 0.1226], ["C", 0.5, 0.3333, 0.1226], ["C", 0.6667, 0.6667, 0.1226], ["C", 0.8333, 0.0, 0.1226], ["C", 0.6667, 0.1667, 0.1226], ["C", 0.8333, 0.5, 0.1226], ["C", 0.0, 0.8333, 0.1226], ["C", 0.0, 0.3333, 0.1226], ["Si", 0.1667, 0.6667, 0.1634], ["Si", 0.3333, 0.0, 0.1634], ["Si", 0.1667, 0.1667, 0.1634], ["Si", 0.3333, 0.5, 0.1634], ["Si", 0.5, 0.8333, 0.1634], ["Si", 0.5, 0.3333, 0.1634], ["Si", 0.6667, 0.6667, 0.1634], ["Si", 0.8333, 0.0, 0.1634], ["Si", 0.6667, 0.1667, 0.1634], ["Si", 0.8333, 0.5, 0.1634], ["Si", 0.0, 0.8333, 0.1634], ["Si", 0.0, 0.3333, 0.1634], ["C", 1.0, 0.5, 0.1769], ["C", 0.1667, 0.8333, 0.1769], ["C", 0.0, 0.0, 0.1769], ["C", 0.1667, 0.3333, 0.1769], ["C", 0.3333, 0.6667, 0.1769], ["C", 0.3333, 0.1667, 0.1769], ["C", 0.5, 0.5, 0.1769], ["C", 0.6667, 0.8333, 0.1769], ["C", 0.5, 1.0, 0.1769], ["C", 0.6667, 0.3333, 0.1769], ["C", 0.8333, 0.6667, 0.1769], ["C", 0.8333, 0.1667, 0.1769], ["Si", 1.0, 0.5, 0.2179], ["Si", 0.1667, 0.8333, 0.2179], ["Si", 0.0, 0.0, 0.2179], ["Si", 0.1667, 0.3333, 0.2179], ["Si", 0.3333, 0.6667, 0.2179], ["Si", 0.3333, 0.1667, 0.2179], ["Si", 0.5, 0.5, 0.2179], ["Si", 0.6667, 0.8333, 0.2179], ["Si", 0.5, 1.0, 0.2179], ["Si", 0.6667, 0.3333, 0.2179], ["Si", 0.8333, 0.6667, 0.2179], ["Si", 0.8333, 0.1667, 0.2179], ["C", 0.1667, 0.6667, 0.2315], ["C", 0.3333, 0.0, 0.2315], ["C", 0.1667, 0.1667, 0.2315], ["C", 0.3333, 0.5, 0.2315], ["C", 0.5, 0.8333, 0.2315], ["C", 0.5, 0.3333, 0.2315], ["C", 0.6667, 0.6667, 0.2315], ["C", 0.8333, 0.0, 0.2315], ["C", 0.6667, 0.1667, 0.2315], ["C", 0.8333, 0.5, 0.2315], ["C", 0.0, 0.8333, 0.2315], ["C", 0.0, 0.3333, 0.2315], ["H", 0.1667, 0.6667, 0.2547], ["H", 0.3333, 0.0, 0.2547], ["H", 0.1667, 0.1667, 0.2547], ["H", 0.3333, 0.5, 0.2547], ["H", 0.5, 0.8333, 0.2547], ["H", 0.5, 0.3333, 0.2547], ["H", 0.6667, 0.6667, 0.2547], ["H", 0.8333, 0.0, 0.2547], ["H", 0.6667, 0.1667, 0.2547], ["H", 0.8333, 0.5, 0.2547], ["H", 0.0, 0.8333, 0.2547], ["H", 0.0, 0.3333, 0.2547], ["Ga", 0.1849, 0.1902, 0.6477], ["O", 0.8165, 0.5667, 0.7874], ["Ga", 0.497, 0.0647, 0.7658], ["O", 0.3282, 0.7437, 0.9182], ["O", 0.5719, 0.1398, 0.7227], ["O", 0.0728, 0.8643, 0.7715], ["Ga", 0.2587, 0.6854, 0.6626], ["Ga", 0.5374, 0.0128, 0.8391], ["O", 0.9203, 0.669, 0.7025], ["O", 0.4876, 0.9908, 0.9667], ["O", 0.8458, 0.2028, 0.9619], ["O", 0.2069, 0.4236, 0.7381], ["O", 0.671, 0.0598, 0.7692], ["O", 0.0126, 0.0152, 0.9644], ["O", 0.5271, 0.2382, 0.7783], ["Ga", 0.5852, 0.7634, 0.8767], ["O", 0.0258, 0.9866, 0.7189], ["O", 0.7122, 0.5244, 0.8518], ["Ga", 0.8509, 0.3564, 0.6444], ["O", 0.9575, 0.4896, 0.8433], ["O", 0.0137, 0.0807, 0.8307], ["Ga", 0.3293, 0.8346, 0.885], ["O", 0.7278, 0.7354, 0.7405], ["O", 0.34, 0.6662, 0.6286], ["O", 0.625, 0.1914, 0.8558], ["O", 0.5072, 0.8797, 0.8679], ["O", 0.474, 0.755, 0.7941], ["Ga", 0.3151, 0.9959, 0.6491], ["Ga", 0.0441, 0.6994, 0.8486], ["Ga", 0.7693, 0.5204, 0.889], ["O", 0.3314, 0.4566, 0.9125], ["Ga", 0.9397, 0.5031, 0.7069], ["O", 0.2006, 0.6833, 0.8623], ["O", 0.6755, 0.3382, 0.6269], ["Ga", 0.3105, 0.4469, 0.8721], ["Ga", 0.8483, 0.0304, 0.8517], ["O", 0.4585, 0.2492, 0.9135], ["O", 0.3261, 0.1606, 0.6269], ["Ga", 0.857, 0.937, 0.7373], ["O", 0.316, 0.985, 0.8704], ["O", 0.709, 0.0135, 0.8255], ["O", 0.3876, 0.6232, 0.6809], ["Ga", 0.046, 0.5054, 0.8815], ["Ga", 0.0068, 0.6726, 0.7777], ["O", 0.5681, 0.0531, 0.9178], ["O", 0.4818, 0.0114, 0.6287], ["O", 0.7681, 0.0112, 0.7136], ["O", 0.4825, 0.4702, 0.7825], ["O", 0.6453, 0.8199, 0.6319], ["O", 0.8085, 0.6314, 0.6285], ["O", 0.9977, 0.5223, 0.9659], ["O", 0.0528, 0.5983, 0.745], ["O", 0.8238, 0.6919, 0.9639], ["Ga", 0.4601, 0.5887, 0.8107], ["O", 0.1773, 0.3343, 0.6275], ["O", 0.3454, 0.214, 0.7324], ["O", 0.1162, 0.5462, 0.687], ["O", 0.6534, 0.8398, 0.9657], ["Ga", 0.5051, 0.858, 0.9393], ["O", 0.6546, 0.5581, 0.9137], ["O", 0.6661, 0.3219, 0.963], ["Ga", 0.5352, 0.2882, 0.7138], ["O", 0.0076, 0.5053, 0.6274], ["Ga", 0.731, 0.6225, 0.7102], ["Ga", 0.6976, 0.1693, 0.8895], ["Sr", 0.1735, 0.8538, 0.7217], ["O", 0.7803, 0.3582, 0.9066], ["O", 0.3425, 0.1549, 0.9643], ["Ga", 0.0547, 0.4245, 0.7555], ["O", 0.798, 0.3949, 0.6786], ["Sr", 0.9435, 0.8275, 0.6608], ["O", 0.3534, 0.6739, 0.966], ["O", 0.2054, 0.0502, 0.6746], ["O", 0.6027, 0.7787, 0.9161], ["O", 0.0178, 0.0294, 0.629], ["O", 0.2597, 0.4426, 0.8148], ["O", 0.1674, 0.848, 0.9645], ["O", 0.842, 0.1231, 0.8844], ["O", 0.4237, 0.9806, 0.8082], ["O", 0.1829, 0.2834, 0.6838], ["O", 0.214, 0.1626, 0.7934], ["Ga", 0.7802, 0.702, 0.8356], ["O", 0.6456, 0.4629, 0.7336], ["Ga", 0.6434, 0.4605, 0.6527], ["Ga", 0.0327, 0.9717, 0.797], ["O", 0.9803, 0.8038, 0.8285], ["Ga", 0.4718, 0.4177, 0.9272], ["Ga", 0.2359, 0.5395, 0.9378], ["O", 0.6653, 0.6341, 0.6743], ["Ga", 0.3299, 0.8024, 0.7902], ["O", 0.1624, 0.8376, 0.6292], ["Ga", 0.1914, 0.2482, 0.8264], ["Ga", 0.3798, 0.2746, 0.7716], ["Ga", 0.1019, 0.4769, 0.8216], ["Ga", 0.6736, 0.5852, 0.7693], ["O", 0.1531, 0.0604, 0.9117], ["O", 0.9829, 0.3664, 0.7916], ["O", 0.507, 0.3241, 0.6772], ["O", 0.4688, 0.5991, 0.8541], ["Ga", 0.7453, 0.1478, 0.7332], ["O", 0.3536, 0.886, 0.7547], ["O", 0.0557, 0.4394, 0.9184], ["Sr", 0.74, 0.3402, 0.8126], ["O", 0.5031, 0.4946, 0.6285], ["Sr", 0.0118, 0.1778, 0.9249], ["Sr", 0.6203, 0.9972, 0.6693], ["Ga", 0.5142, 0.1566, 0.9432], ["Ga", 0.1885, 0.1507, 0.7079], ["Ga", 0.6812, 0.7002, 0.9431], ["O", 0.8214, 0.1786, 0.6308], ["O", 0.9684, 0.6415, 0.888], ["Ga", 0.1605, 0.9958, 0.9472], ["O", 0.5135, 0.5156, 0.9631], ["O", 0.1244, 0.3984, 0.8624], ["Ga", 0.5152, 0.6438, 0.6517], ["O", 0.1487, 0.6668, 0.8034], ["O", 0.6759, 0.7132, 0.8045], ["O", 0.1773, 0.3651, 0.9633], ["O", 0.2983, 0.2693, 0.8607], ["O", 0.8964, 0.3324, 0.7297], ["Ga", 0.8707, 0.3766, 0.9428], ["Ga", 0.3071, 0.1334, 0.8861], ["Ga", 0.681, 0.9091, 0.7917], ["O", 0.8718, 0.9714, 0.7771], ["O", 0.3321, 0.8707, 0.6766], ["O", 0.7697, 0.8333, 0.862], ["Ga", 0.2288, 0.4623, 0.6998]]}, "structure_after_r2scan": {"lattice_angstrom": [[9.228, 5.328, 0.0], [-9.228, 5.328, 0.0], [0.0, 0.0, 46.226]], "sites_fractional": [["Si", 0.0018, 0.5001, 0.5925], ["Si", 0.1625, 0.8312, 0.5928], ["Si", 0.0013, 0.002, 0.594], ["Si", 0.1669, 0.3314, 0.5932], ["Si", 0.3326, 0.6654, 0.5931], ["Si", 0.3322, 0.1641, 0.5917], ["Si", 0.4979, 0.4973, 0.5919], ["Si", 0.6619, 0.8298, 0.5948], ["Si", 0.4959, 0.0, 0.5936], ["Si", 0.6684, 0.3326, 0.5917], ["Si", 0.8289, 0.6597, 0.5927], ["Si", 0.8317, 0.1647, 0.593], ["C", 0.167, 0.6665, 0.5796], ["C", 0.3306, 0.9974, 0.5789], ["C", 0.1663, 0.1655, 0.5787], ["C", 0.3327, 0.4993, 0.5794], ["C", 0.4989, 0.8337, 0.5803], ["C", 0.5003, 0.332, 0.5794], ["C", 0.6643, 0.6655, 0.5796], ["C", 0.8308, 0.9968, 0.581], ["C", 0.6646, 0.1643, 0.5794], ["C", 0.8341, 0.498, 0.5784], ["C", 0.9956, 0.8311, 0.5802], ["C", 0.9996, 0.3315, 0.5795], ["Si", 0.1669, 0.6666, 0.5385], ["Si", 0.3328, 0.9992, 0.5383], ["Si", 0.1663, 0.1662, 0.5383], ["Si", 0.3332, 0.4999, 0.5385], ["Si", 0.5, 0.8336, 0.5389], ["Si", 0.5001, 0.3332, 0.5382], ["Si", 0.6662, 0.667, 0.5386], ["Si", 0.8326, 0.999, 0.5392], ["Si", 0.6662, 0.1661, 0.5385], ["Si", 0.8337, 0.4996, 0.5381], ["Si", 0.999, 0.8331, 0.5389], ["Si", 0.9999, 0.3328, 0.5386], ["C", 0.1667, 0.5, 0.5249], ["C", 0.3333, 0.8333, 0.5249], ["C", 0.1667, 1.0, 0.5249], ["C", 0.3333, 0.3333, 0.5249], ["C", 0.5, 0.6667, 0.5249], ["C", 0.5, 0.1667, 0.5249], ["C", 0.6667, 0.5, 0.5249], ["C", 0.8333, 0.8333, 0.5249], ["C", 0.6667, 1.0, 0.5249], ["C", 0.8333, 0.3333, 0.5249], ["C", 0.0, 0.6667, 0.5249], ["C", 0.0, 0.1667, 0.5249], ["Si", 0.1667, 0.5, 0.4839], ["Si", 0.3333, 0.8333, 0.4839], ["Si", 0.1667, 1.0, 0.4839], ["Si", 0.3333, 0.3333, 0.4839], ["Si", 0.5, 0.6667, 0.4839], ["Si", 0.5, 0.1667, 0.4839], ["Si", 0.6667, 0.5, 0.4839], ["Si", 0.8333, 0.8333, 0.4839], ["Si", 0.6667, 1.0, 0.4839], ["Si", 0.8333, 0.3333, 0.4839], ["Si", 0.0, 0.6667, 0.4839], ["Si", 0.0, 0.1667, 0.4839], ["C", 0.1667, 0.6667, 0.4703], ["C", 0.3333, 0.0, 0.4703], ["C", 0.1667, 0.1667, 0.4703], ["C", 0.3333, 0.5, 0.4703], ["C", 0.5, 0.8333, 0.4703], ["C", 0.5, 0.3333, 0.4703], ["C", 0.6667, 0.6667, 0.4703], ["C", 0.8333, 0.0, 0.4703], ["C", 0.6667, 0.1667, 0.4703], ["C", 0.8333, 0.5, 0.4703], ["C", 0.0, 0.8333, 0.4703], ["C", 0.0, 0.3333, 0.4703], ["Si", 0.1667, 0.6667, 0.4294], ["Si", 0.3333, 0.0, 0.4294], ["Si", 0.1667, 0.1667, 0.4294], ["Si", 0.3333, 0.5, 0.4294], ["Si", 0.5, 0.8333, 0.4294], ["Si", 0.5, 0.3333, 0.4294], ["Si", 0.6667, 0.6667, 0.4294], ["Si", 0.8333, 0.0, 0.4294], ["Si", 0.6667, 0.1667, 0.4294], ["Si", 0.8333, 0.5, 0.4294], ["Si", 0.0, 0.8333, 0.4294], ["Si", 0.0, 0.3333, 0.4294], ["C", 1.0, 0.5, 0.4159], ["C", 0.1667, 0.8333, 0.4159], ["C", 0.0, 0.0, 0.4159], ["C", 0.1667, 0.3333, 0.4159], ["C", 0.3333, 0.6667, 0.4159], ["C", 0.3333, 0.1667, 0.4159], ["C", 0.5, 0.5, 0.4159], ["C", 0.6667, 0.8333, 0.4159], ["C", 0.5, 1.0, 0.4159], ["C", 0.6667, 0.3333, 0.4159], ["C", 0.8333, 0.6667, 0.4159], ["C", 0.8333, 0.1667, 0.4159], ["Si", 1.0, 0.5, 0.375], ["Si", 0.1667, 0.8333, 0.375], ["Si", 0.0, 0.0, 0.375], ["Si", 0.1667, 0.3333, 0.375], ["Si", 0.3333, 0.6667, 0.375], ["Si", 0.3333, 0.1667, 0.375], ["Si", 0.5, 0.5, 0.375], ["Si", 0.6667, 0.8333, 0.375], ["Si", 0.5, 1.0, 0.375], ["Si", 0.6667, 0.3333, 0.375], ["Si", 0.8333, 0.6667, 0.375], ["Si", 0.8333, 0.1667, 0.375], ["C", 0.1667, 0.6667, 0.3613], ["C", 0.3333, 0.0, 0.3613], ["C", 0.1667, 0.1667, 0.3613], ["C", 0.3333, 0.5, 0.3613], ["C", 0.5, 0.8333, 0.3613], ["C", 0.5, 0.3333, 0.3613], ["C", 0.6667, 0.6667, 0.3613], ["C", 0.8333, 0.0, 0.3613], ["C", 0.6667, 0.1667, 0.3613], ["C", 0.8333, 0.5, 0.3613], ["C", 0.0, 0.8333, 0.3613], ["C", 0.0, 0.3333, 0.3613], ["H", 0.1667, 0.6667, 0.3382], ["H", 0.3333, 0.0, 0.3382], ["H", 0.1667, 0.1667, 0.3382], ["H", 0.3333, 0.5, 0.3382], ["H", 0.5, 0.8333, 0.3382], ["H", 0.5, 0.3333, 0.3382], ["H", 0.6667, 0.6667, 0.3382], ["H", 0.8333, 0.0, 0.3382], ["H", 0.6667, 0.1667, 0.3382], ["H", 0.8333, 0.5, 0.3382], ["H", 0.0, 0.8333, 0.3382], ["H", 0.0, 0.3333, 0.3382], ["Si", 0.0006, 0.504, 0.0003], ["Si", 0.1674, 0.8336, 0.9997], ["Si", 0.0018, 0.0016, 0.9998], ["Si", 0.1697, 0.3392, 0.9988], ["Si", 0.3365, 0.666, 0.0013], ["Si", 0.3356, 0.1651, 0.0004], ["Si", 0.5014, 0.5007, 0.9996], ["Si", 0.6656, 0.8351, 0.0008], ["Si", 0.4977, 0.9963, 0.0021], ["Si", 0.6676, 0.3313, 0.9992], ["Si", 0.8331, 0.6713, 0.9987], ["Si", 0.8369, 0.1725, 0.9981], ["C", 0.169, 0.6682, 0.0133], ["C", 0.3331, 0.9997, 0.0145], ["C", 0.1693, 0.1699, 0.0126], ["C", 0.3359, 0.4996, 0.0139], ["C", 0.5004, 0.8331, 0.0148], ["C", 0.5018, 0.3337, 0.0124], ["C", 0.6661, 0.6678, 0.0134], ["C", 0.8348, 0.0036, 0.0122], ["C", 0.6677, 0.1661, 0.0131], ["C", 0.8313, 0.5014, 0.0126], ["C", 0.0005, 0.8342, 0.0134], ["C", 0.0016, 0.3361, 0.0132], ["Si", 0.1669, 0.667, 0.0543], ["Si", 0.3327, 0.9997, 0.0548], ["Si", 0.1672, 0.1674, 0.054], ["Si", 0.3337, 0.4995, 0.0545], ["Si", 0.4999, 0.833, 0.0551], ["Si", 0.5004, 0.3334, 0.0541], ["Si", 0.6664, 0.6666, 0.0543], ["Si", 0.8338, 0.0011, 0.0539], ["Si", 0.6674, 0.1669, 0.0542], ["Si", 0.8324, 0.5001, 0.0539], ["Si", 0.9999, 0.8332, 0.0542], ["Si", 0.0002, 0.3334, 0.054], ["C", 0.1667, 0.5, 0.068], ["C", 0.3333, 0.8333, 0.068], ["C", 0.1667, 1.0, 0.068], ["C", 0.3333, 0.3333, 0.068], ["C", 0.5, 0.6667, 0.068], ["C", 0.5, 0.1667, 0.068], ["C", 0.6667, 0.5, 0.068], ["C", 0.8333, 0.8333, 0.068], ["C", 0.6667, 1.0, 0.068], ["C", 0.8333, 0.3333, 0.068], ["C", 0.0, 0.6667, 0.068], ["C", 0.0, 0.1667, 0.068], ["Si", 0.1667, 0.5, 0.1089], ["Si", 0.3333, 0.8333, 0.1089], ["Si", 0.1667, 1.0, 0.1089], ["Si", 0.3333, 0.3333, 0.1089], ["Si", 0.5, 0.6667, 0.1089], ["Si", 0.5, 0.1667, 0.1089], ["Si", 0.6667, 0.5, 0.1089], ["Si", 0.8333, 0.8333, 0.1089], ["Si", 0.6667, 1.0, 0.1089], ["Si", 0.8333, 0.3333, 0.1089], ["Si", 0.0, 0.6667, 0.1089], ["Si", 0.0, 0.1667, 0.1089], ["C", 0.1667, 0.6667, 0.1226], ["C", 0.3333, 0.0, 0.1226], ["C", 0.1667, 0.1667, 0.1226], ["C", 0.3333, 0.5, 0.1226], ["C", 0.5, 0.8333, 0.1226], ["C", 0.5, 0.3333, 0.1226], ["C", 0.6667, 0.6667, 0.1226], ["C", 0.8333, 0.0, 0.1226], ["C", 0.6667, 0.1667, 0.1226], ["C", 0.8333, 0.5, 0.1226], ["C", 0.0, 0.8333, 0.1226], ["C", 0.0, 0.3333, 0.1226], ["Si", 0.1667, 0.6667, 0.1634], ["Si", 0.3333, 0.0, 0.1634], ["Si", 0.1667, 0.1667, 0.1634], ["Si", 0.3333, 0.5, 0.1634], ["Si", 0.5, 0.8333, 0.1634], ["Si", 0.5, 0.3333, 0.1634], ["Si", 0.6667, 0.6667, 0.1634], ["Si", 0.8333, 0.0, 0.1634], ["Si", 0.6667, 0.1667, 0.1634], ["Si", 0.8333, 0.5, 0.1634], ["Si", 0.0, 0.8333, 0.1634], ["Si", 0.0, 0.3333, 0.1634], ["C", 1.0, 0.5, 0.1769], ["C", 0.1667, 0.8333, 0.1769], ["C", 0.0, 0.0, 0.1769], ["C", 0.1667, 0.3333, 0.1769], ["C", 0.3333, 0.6667, 0.1769], ["C", 0.3333, 0.1667, 0.1769], ["C", 0.5, 0.5, 0.1769], ["C", 0.6667, 0.8333, 0.1769], ["C", 0.5, 1.0, 0.1769], ["C", 0.6667, 0.3333, 0.1769], ["C", 0.8333, 0.6667, 0.1769], ["C", 0.8333, 0.1667, 0.1769], ["Si", 1.0, 0.5, 0.2179], ["Si", 0.1667, 0.8333, 0.2179], ["Si", 0.0, 0.0, 0.2179], ["Si", 0.1667, 0.3333, 0.2179], ["Si", 0.3333, 0.6667, 0.2179], ["Si", 0.3333, 0.1667, 0.2179], ["Si", 0.5, 0.5, 0.2179], ["Si", 0.6667, 0.8333, 0.2179], ["Si", 0.5, 1.0, 0.2179], ["Si", 0.6667, 0.3333, 0.2179], ["Si", 0.8333, 0.6667, 0.2179], ["Si", 0.8333, 0.1667, 0.2179], ["C", 0.1667, 0.6667, 0.2315], ["C", 0.3333, 0.0, 0.2315], ["C", 0.1667, 0.1667, 0.2315], ["C", 0.3333, 0.5, 0.2315], ["C", 0.5, 0.8333, 0.2315], ["C", 0.5, 0.3333, 0.2315], ["C", 0.6667, 0.6667, 0.2315], ["C", 0.8333, 0.0, 0.2315], ["C", 0.6667, 0.1667, 0.2315], ["C", 0.8333, 0.5, 0.2315], ["C", 0.0, 0.8333, 0.2315], ["C", 0.0, 0.3333, 0.2315], ["H", 0.1667, 0.6667, 0.2547], ["H", 0.3333, 0.0, 0.2547], ["H", 0.1667, 0.1667, 0.2547], ["H", 0.3333, 0.5, 0.2547], ["H", 0.5, 0.8333, 0.2547], ["H", 0.5, 0.3333, 0.2547], ["H", 0.6667, 0.6667, 0.2547], ["H", 0.8333, 0.0, 0.2547], ["H", 0.6667, 0.1667, 0.2547], ["H", 0.8333, 0.5, 0.2547], ["H", 0.0, 0.8333, 0.2547], ["H", 0.0, 0.3333, 0.2547], ["Ga", 0.1834, 0.1781, 0.647], ["O", 0.8217, 0.5411, 0.7895], ["Ga", 0.4958, 0.0236, 0.7662], ["O", 0.3316, 0.7243, 0.9181], ["O", 0.5749, 0.1043, 0.7212], ["O", 0.0765, 0.8311, 0.7715], ["Ga", 0.2532, 0.6566, 0.6633], ["Ga", 0.5457, 0.9816, 0.838], ["O", 0.8999, 0.6052, 0.6978], ["O", 0.4879, 0.9819, 0.9665], ["O", 0.8464, 0.1922, 0.9621], ["O", 0.2081, 0.3941, 0.7387], ["O", 0.6664, 0.013, 0.7679], ["O", 0.0143, 0.0091, 0.9643], ["O", 0.53, 0.1996, 0.7775], ["Ga", 0.5858, 0.7342, 0.8766], ["O", 0.0313, 0.9504, 0.7178], ["O", 0.7099, 0.4939, 0.8518], ["Ga", 0.8544, 0.3424, 0.6443], ["O", 0.9588, 0.4645, 0.8438], ["O", 0.0177, 0.0522, 0.83], ["Ga", 0.3337, 0.8147, 0.8849], ["O", 0.733, 0.6947, 0.7383], ["O", 0.3422, 0.6607, 0.6287], ["O", 0.6293, 0.1595, 0.8549], ["O", 0.507, 0.8496, 0.8672], ["O", 0.4748, 0.7187, 0.7938], ["Ga", 0.3149, 0.9745, 0.6488], ["Ga", 0.0426, 0.6741, 0.8497], ["Ga", 0.7642, 0.4926, 0.8895], ["O", 0.3302, 0.4329, 0.9126], ["Ga", 0.929, 0.45, 0.707], ["O", 0.1998, 0.6618, 0.8632], ["O", 0.6821, 0.3413, 0.628], ["Ga", 0.312, 0.419, 0.8724], ["Ga", 0.8528, 0.0008, 0.8515], ["O", 0.4615, 0.2301, 0.9133], ["O", 0.3296, 0.1569, 0.6274], ["Ga", 0.8584, 0.8951, 0.736], ["O", 0.314, 0.9616, 0.8712], ["O", 0.7153, 0.9821, 0.8244], ["O", 0.3825, 0.5969, 0.6806], ["Ga", 0.0468, 0.4839, 0.882], ["Ga", 0.0103, 0.6403, 0.7788], ["O", 0.5683, 0.0313, 0.9174], ["O", 0.4855, 0.0069, 0.6293], ["O", 0.7789, 0.9806, 0.7129], ["O", 0.4898, 0.4361, 0.7833], ["O", 0.6469, 0.8199, 0.631], ["O", 0.814, 0.6366, 0.6277], ["O", 0.9984, 0.513, 0.9653], ["O", 0.0497, 0.563, 0.7459], ["O", 0.8256, 0.6845, 0.9637], ["Ga", 0.4624, 0.5543, 0.8106], ["O", 0.1753, 0.326, 0.6281], ["O", 0.3554, 0.1914, 0.7312], ["O", 0.1133, 0.5151, 0.6881], ["O", 0.653, 0.8296, 0.9652], ["Ga", 0.5058, 0.8406, 0.94], ["O", 0.6527, 0.5338, 0.9142], ["O", 0.6668, 0.313, 0.9626], ["Ga", 0.5491, 0.2607, 0.7158], ["O", 0.005, 0.5006, 0.6281], ["Ga", 0.71, 0.5652, 0.7069], ["Ga", 0.7009, 0.1432, 0.8893], ["Sr", 0.1674, 0.8056, 0.7213], ["O", 0.7798, 0.332, 0.9065], ["O", 0.3439, 0.1524, 0.9642], ["Ga", 0.0569, 0.3929, 0.7573], ["O", 0.8088, 0.2992, 0.6812], ["Sr", 0.9523, 0.817, 0.6629], ["O", 0.3554, 0.6657, 0.9662], ["O", 0.2168, 0.0363, 0.6742], ["O", 0.6016, 0.756, 0.9157], ["O", 0.0157, 0.0176, 0.6296], ["O", 0.2621, 0.4098, 0.8148], ["O", 0.1702, 0.8416, 0.9645], ["O", 0.845, 0.0965, 0.8836], ["O", 0.4262, 0.9447, 0.8079], ["O", 0.1851, 0.2578, 0.6845], ["O", 0.2205, 0.1299, 0.7929], ["Ga", 0.7808, 0.6704, 0.8351], ["O", 0.658, 0.4279, 0.737], ["Ga", 0.654, 0.4805, 0.6488], ["Ga", 0.0362, 0.9398, 0.7965], ["O", 0.9815, 0.7761, 0.8284], ["Ga", 0.4704, 0.3959, 0.9285], ["Ga", 0.2383, 0.5265, 0.9384], ["O", 0.6755, 0.6481, 0.6736], ["Ga", 0.331, 0.7649, 0.7902], ["O", 0.1588, 0.8331, 0.6281], ["Ga", 0.1972, 0.2166, 0.8256], ["Ga", 0.3871, 0.243, 0.7713], ["Ga", 0.1036, 0.4453, 0.8231], ["Ga", 0.6816, 0.5549, 0.7689], ["O", 0.1546, 0.0475, 0.9118], ["O", 0.986, 0.3321, 0.7934], ["O", 0.5806, 0.3784, 0.6836], ["O", 0.4702, 0.5696, 0.854], ["Ga", 0.7475, 0.1092, 0.7331], ["O", 0.351, 0.8473, 0.7545], ["O", 0.0578, 0.4238, 0.9188], ["Sr", 0.7428, 0.3124, 0.8129], ["O", 0.5036, 0.494, 0.6284], ["Sr", 0.0162, 0.1677, 0.9253], ["Sr", 0.654, 0.0149, 0.668], ["Ga", 0.5207, 0.1429, 0.9429], ["Ga", 0.1924, 0.1211, 0.7078], ["Ga", 0.6788, 0.6819, 0.9432], ["O", 0.8242, 0.1695, 0.6286], ["O", 0.9627, 0.6152, 0.8881], ["Ga", 0.1634, 0.9903, 0.948], ["O", 0.5138, 0.5059, 0.9631], ["O", 0.128, 0.3779, 0.8628], ["Ga", 0.5209, 0.6482, 0.6518], ["O", 0.1518, 0.6318, 0.8037], ["O", 0.6789, 0.683, 0.8038], ["O", 0.1791, 0.3572, 0.9635], ["O", 0.3008, 0.2433, 0.8604], ["O", 0.893, 0.296, 0.7338], ["Ga", 0.8714, 0.3632, 0.9433], ["Ga", 0.3084, 0.1113, 0.8868], ["Ga", 0.6846, 0.8722, 0.7912], ["O", 0.8754, 0.9347, 0.7759], ["O", 0.3164, 0.8404, 0.6761], ["O", 0.7692, 0.8027, 0.8613], ["Ga", 0.2299, 0.4365, 0.7004]]}, "definitions": "The barrier for holes is the channel's valence edge less the insulator's, and that for electrons is the insulator's conduction edge less the channel's. By our own rule, the glass's valence edge passes over one filled level for every 20 anions, which in oxides usually puts it 0.2 to 0.7 eV under the highest, and with nitrogen can put it further. Its conduction edge passes over up to as many empty levels that are spread over fewer than ten atoms.", "run_times": ["r²SCAN and HSE06 on the channel's crystal (8 atoms): 8 s on 16 vCPUs (Intel Xeon).", "melt, quench and vibrations of the glass with PET-MAD, 6 runs (120 atoms): 3,302 to 3,759 s each on 4 vCPUs (AMD EPYC).", "r²SCAN relaxation of the glass in the DFT code, 6 runs (120 atoms): 122 to 417 s each on 16 vCPUs (AMD EPYC, Intel Xeon).", "levels of the glass in the DFT code, once with HSE06 and twice with dielectric-dependent PBE0, 6 runs (120 atoms): 398 to 7,417 s each on 16 vCPUs (AMD EPYC, Intel Xeon).", "melt and quench of the insulator on the channel with PET-MAD, 10 runs (295 atoms): 1,034 to 2,156 s each on 16 vCPUs (AMD EPYC, Intel Xeon).", "r²SCAN relaxation of the stack in the DFT code, 10 runs (391 atoms): 227 to 566 s each on 16 vCPUs (AMD EPYC, Intel Xeon)."]}